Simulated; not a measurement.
{"formula": "KTiSn2Cl8", "space_group": "P2/m", "property": "Bader charges", "method": {"name": "r²SCAN+U+rVV10 (U = 1.4 eV on Ti), with Bader's analysis of the density", "program": "our DFT code", "known_error": "In our tests on over 100 crystals, our DFT code's and VASP's mean charges of an element differed by 0.01 e in the median, and by about 0.3 e at most, in perchlorates, where our DFT code's match a calculation with all the electrons."}, "notes": ["A Bader charge is not an oxidation state: in a salt it's usually smaller, and in an alloy it also counts how the atoms share the space.", "Our own script averages the atoms' charges, and gives any maximum of the density on a bond between two like atoms of a non-metal or metalloid to those atoms.", "The values leave out spin–orbit coupling.", "The remaining notes are on the crystal's structure and ground state.", "In our tests on five chlorides and bromides, the gap in r²SCAN with a U was up to 1.5 eV too narrow.", "r²SCAN+U+rVV10 can choose the wrong magnetic order, or give one to a crystal that really has none.", "A U can give moments to a compound with one d electron that really has none, as it does the metal SrVO₃, and VO₂, whose ions really pair."], "values": {"mean_charges_e": {"K": 0.85, "Ti": 1.93, "Sn": 1.37, "Cl": -0.69}, "mean_basin_volumes_Å3": {"K": 20.2, "Ti": 9.7, "Sn": 23.0, "Cl": 32.5}}, "structure": {"cell": {"a": 6.3, "b": 8.26, "c": 6.564, "beta": 92.14}, "sites": [["K", "1a", 0, 0, 0], ["Ti", "1b", 0, 0.5, 0], ["Sn", "2l", 0.5, 0.2575, 0.5], ["Cl", "2m", 0.2717, 0, 0.6238], ["Cl", "2n", 0.1976, 0.5, 0.6945], ["Cl", "4o", 0.2427, 0.2897, 0.1421]], "relaxed_in": "r²SCAN+U+rVV10 (U = 1.4 eV on Ti)", "starting_structure": "a calculated one from the Alexandria database"}, "ground_state": {"method": "r²SCAN+U+rVV10", "program": "our DFT code", "energy_above_hull_meV_per_atom": 71, "magnetic_order": "antiferromagnetic"}, "run_times": {"this_property": ["Our DFT code, r²SCAN+U+rVV10 single point with Bader charges (24 atoms, 54 k-points, spin-polarised): 87 s on 16 vCPUs (Intel Xeon)."]}}